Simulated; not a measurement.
{"step": "Ni(Cp)* → Ni* + (Cp)*", "abbreviations": {"Cp": "cyclopentadienyl, C5H5"}, "face": "NiSi(111)", "about": "Part of a network of reactions for the thermal atomic layer deposition of NiSi on itself. The slab was cut from the crystal at rev-vdW-DF2's lattice (a = 5.156, b = 3.364, c = 5.600 Å), and is 8.2 Å thick, with its lowest 57% of atoms held and Ni and Si outermost. In rev-vdW-DF2 it had the lowest surface energy, by only 1 to 3%, of 39 endings of 9 low-index faces that aren't polar, each in its smallest cell, at chemical potentials midway between those of the film's equilibria with its two neighbouring solids. In rev-vdW-DF2's tests of this slab with Cl, CO and an adatom, a finer k-mesh than the energies' moved an energy of adsorption by up to 0.01 eV (0.8%), a wider cell (where the site was the same) by 0.009 eV (0.7%), and more held layers by 0.03 eV (2.3%), where the percentages are of those energies' mean size.", "method": "Plane-wave PAW DFT in our DFT code. rev-vdW-DF2 made the structures and vibrations, from starts that learned potentials proposed, and r²SCAN+rVV10, optB88-vdW and RPBE are single points on those structures. optB88-vdW is close kin to rev-vdW-DF2, so their agreement shows little, and RPBE has no dispersion, so it binds large fragments too weakly. A star marks what is adsorbed. Each fragment is alone in its cell on a clean face, where a film that grows is crowded and rough. Energies are electronic, with no zero-point energy unless they say so. The slab is Ni42Si48, with its lowest 51 atoms held, in a cell of 1.16 nm² by 25 Å, with a dipole correction. Its k-mesh is 2×2 shifted for structures and 3×3 shifted for energies, which are extrapolated from a Gaussian smearing of 0.2 eV. Each energy had a search for lower electronic states. rev-vdW-DF2's also tested for a magnet, and the other methods have spin only where it found one. Wavenumbers are with the slab held still, so by the reduced mass the stretch of a bond to one of its atoms is too low, by up to about half where that atom is much the lighter. Reactants and products are each at their lowest found, and apart, from runs that aren't among those timed here. Atoms count as bonded within 1.22 times the sum of their covalent radii plus 0.1 Å, and hollows of different stacking aren't told apart.", "search": "The learned potential PET-MAD began 32 scans, and refined the lowest, which it also tried at 24 other places. Another learned potential climbed from 32 copies of the lowest tops. DFT tried 3 of the lowest paths, and a lower one may exist. Moves between sites and conformers are taken to be faster than the step. One calculator jumped between all these structures, which is the likely cause of any warning on its trajectory's energy.", "known_errors": ["Against 15 barriers of small molecules on Ru, Rh, Ir and NiAl, derived from measurements (three are those of functionals that match molecular beams, one of them RPBE), the mean absolute error was 0.41 eV (46% of the mean size) in rev-vdW-DF2, 0.50 (55%) in r²SCAN+rVV10, 0.35 (39%) in optB88-vdW and 0.16 (18%) in RPBE. On average rev-vdW-DF2 put the 7 from the gas 0.56 eV (77%) too low, the 5 splittings on the surface 0.29 eV (31%) too low and the 3 recombinations 0.28 eV (22%) too high. In rev-vdW-DF2, 29 differences between them of over 0.2 eV (0.87 on average) were 58% off, and 86% had the right sign. So rev-vdW-DF2 missed our pass mark (0.2 eV and 25%, with differences under 50% off and 85% right in sign). RPBE met it. Trends between faces are barely tested. No measured case had a halogen, a precursor or a large ligand, or was on Mo or a silicide.", "In all 26 whole reactions that were checked against tabulated enthalpies (of metal halides, carbonyls and RuO₄), all four methods put the way from the gaseous precursor to the film too far uphill, by a mean 1.6 to 1.9 eV a molecule (47% to 57% of the mean size). Their spread doesn't show this error, and how it's shared among the steps is unknown.", "A random 162 steps were searched again on PET-MAD alone, about three times as hard and from another seed. In rev-vdW-DF2 its top was over 0.1 eV lower (about 14% of a typical barrier) in 24, and that much higher in 11. Only 10 of the lower ones were converged saddles that lead to the products, and those were at most 0.5 eV lower.", "As a test of the program alone, VASP made r²SCAN+rVV10 single points on the same structures for 1099 steps of smaller fragments without spin. Its barriers differed from our DFT code's by a mean 0.004 eV (0.6% of their mean size), and by at most 0.03."], "outcome": "The top is a saddle that was converged on DFT's forces, with a negative curvature along its mode. DFT relaxations from its two sides gave the structures before and after it. Those could stop at 0.05 eV/Å, so either may be a shelf and no true minimum.", "top_above_the_reactants_eV": {"rev-vdW-DF2": 1.06, "r²SCAN+rVV10": 1.1, "optB88-vdW": 1.04, "RPBE": 1.24, "range": "0.20 eV, 18% of their mean size (0.06 eV without RPBE)"}, "reaction_energy_eV": {"rev-vdW-DF2": -0.29, "r²SCAN+rVV10": -0.38, "optB88-vdW": -0.23, "RPBE": -0.02, "range": "0.36 eV, 157% of their mean size (0.15 eV without RPBE)", "signs": "too near zero to tell"}, "rates": {"about": "By transition-state theory, at kT/h over the highest in free energy of the top and the two sides, with no tunnelling, diffusion or count of equivalent paths. Where two fragments meet, a constant is per site, and is to be multiplied by both coverages. The adsorbate's atoms vibrate harmonically on a rigid slab, with imaginary modes and those under 50 cm⁻¹ raised to that, which understates the entropy of what is loosely bound.", "°C": [200, 300, 400], "forward": {"rev-vdW-DF2_zero_point_change_to_the_top_eV": -0.04, "rev-vdW-DF2_prefactor_over_the_top_at_300_°C_per_s": "4.2e+12", "log10_rate_constant_per_s": {"rev-vdW-DF2": [1.6, 3.6, 4.9], "r²SCAN+rVV10": [1.3, 3.3, 4.7], "optB88-vdW": [1.9, 3.8, 5.1], "RPBE": [-0.3, 2.0, 3.6], "range": [2.2, 1.8, 1.5], "range_without_RPBE": [0.6, 0.5, 0.4]}}, "backward": {"rev-vdW-DF2_zero_point_change_to_the_top_eV": -0.02, "rev-vdW-DF2_prefactor_over_the_top_at_300_°C_per_s": "1.4e+14", "log10_rate_constant_per_s": {"rev-vdW-DF2": [-0.2, 2.3, 4.2], "r²SCAN+rVV10": [-1.5, 1.3, 3.3], "optB88-vdW": [0.7, 3.2, 4.8], "RPBE": [0.8, 3.2, 4.9], "range": [2.3, 1.9, 1.6], "range_without_RPBE": [2.2, 1.9, 1.5]}}}, "in_rev-vdW-DF2": {"apart": {"Ni(Cp)*": "Ni to 1 Ni and 3 Si", "Ni*": "Ni to 3 Ni and 3 Si", "(Cp)*": "C to 1 Si (×3)"}, "along_the_path": {"before": {"eV_against_the_top_on_the_structures_mesh": -0.79, "parting_Ni1–C4_Å": 2.1, "bonded": "Ni to 1 Ni and 3 Si; C to 1 Si"}, "top": {"eV_against_the_top_on_the_structures_mesh": 0.0, "parting_Ni1–C4_Å": 2.95, "bonded": "Ni to 2 Ni and 3 Si; C to 1 Si"}, "after": {"eV_against_the_top_on_the_structures_mesh": -0.57, "parting_Ni1–C4_Å": 3.8, "bonded": "Ni to 5 Ni and 4 Si; C to 1 Si"}}, "at_the_top": {"bonds_to_the_slab_Å": {"Ni1–Si(s)": [2.11, 2.18, 2.19], "Ni1–Ni(s)": [2.51, 2.7], "C10–Si(s)": [2.01]}, "own_bonds_Å": {"C2–C4": 1.37, "C4–C6": 1.45, "C6–C8": 1.38, "C2–C10": 1.48, "C8–C10": 1.48}, "bader_charge_e": -0.99, "bader_charges_e": {"Ni1": -0.47, "C2": -0.05, "C4": -0.05, "C6": -0.06, "C8": -0.07, "C10": -0.52}, "work_function_eV": {"clean": 4.92, "with_it": 4.55}, "d_band_centre_of_the_bonded_atoms_when_clean_eV": -2.04, "largest_move_of_a_slab_atom_Å": 0.53, "wavenumbers_cm-1": "37i 38 59 104 128 203 240 278 286 556 619 701 746 803 804 868 877 887 950 976 1016 1066 1093 1209 1272 1360 1410 1492 2991 3106 3116 3131 3143", "structure_Å": "Ni1 0.00 0.00 0.14; C2 -0.20 -2.93 2.31; H3 -1.06 -3.59 2.24; C4 -0.22 -1.59 2.61; H5 -1.11 -1.00 2.82; C6 1.14 -1.11 2.67; H7 1.44 -0.09 2.95; C8 2.00 -2.15 2.41; H9 3.09 -2.12 2.43; C10 1.20 -3.35 2.07; H11 1.52 -4.31 2.50; Ni(s) 0.70 -2.11 -1.39; Si(s) -1.44 -1.47 -0.60; Ni(s) -2.22 0.98 -0.50; Si(s) -0.08 2.12 -0.37; Si(s) 2.00 -0.61 -0.15; Si(s) 1.52 -3.66 0.11"}}, "run_times": ["a search for a fragment's poses with the learned potential PET-MAD (101 atoms): 311 s on 16 vCPUs (AMD EPYC).", "a search for a step's saddles with the learned potential PET-MAD (101 atoms): 2,224 s on 16 vCPUs (Intel Xeon).", "rev-vdW-DF2 search for a saddle and its ends in our DFT code, with the learned potential PET-MAD choosing the steps, 2 runs (101 atoms): 668 to 996 s each on 16 vCPUs (AMD EPYC).", "rev-vdW-DF2 relaxation of a slab in our DFT code (90 atoms): 40 s on 16 vCPUs (AMD EPYC).", "rev-vdW-DF2 single point on a slab in our DFT code, with a search for lower electronic states, 3 runs (90 to 101 atoms): 27 to 342 s each on 16 vCPUs (AMD EPYC).", "r²SCAN+rVV10 single point on a slab in our DFT code, with a search for lower electronic states, 2 runs (90 to 101 atoms): 126 to 146 s each on 16 vCPUs (AMD EPYC).", "optB88-vdW single point on a slab in our DFT code, with a search for lower electronic states, 2 runs (90 to 101 atoms): 44 to 94 s each on 16 vCPUs (AMD EPYC).", "RPBE single point on a slab in our DFT code, with a search for lower electronic states, 2 runs (90 to 101 atoms): 29 to 49 s each on 16 vCPUs (AMD EPYC).", "searches for saddles and their ends with a learned potential, and not DFT (101 atoms): 39 s on one shared H100.", "rev-vdW-DF2 force constants of an adsorbate by finite differences in our DFT code, 2 runs (101 atoms): 600 to 1,104 s each on 16 vCPUs (AMD EPYC)."]}